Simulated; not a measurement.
{"formula": "ScRu2Sn", "space_group": "P4/mmm", "property": "orbital make-up of the electronic states", "method": {"name": "r²SCAN, with Löwdin's projections of the states", "program": "our DFT code", "known_error": "In our tests on 61 crystals, our DFT code and VASP agreed within 0.05 eV on a centre and 1 point on a share nine times in ten, but another choice of orbitals often changes a share by 10 to 60% of itself, and typically moves a centre by 0.1 eV, or by 0.3 for an early metal's d and 0.7 for a metal's p."}, "notes": ["Our DFT code projects the states on free atoms' orbitals, made orthogonal by Löwdin's method, and our own script averages over energy, so counts and shares are approximate.", "A shell's centre is the mean energy of the middle 80% of its filled states, over all its element's atoms, and its marks are the means around their 10% and 90% points. Its count includes its share of the bonds, so a formally empty shell has one too.", "Energies are from the Fermi level, and states are counted down to −12 eV, or −17 for Sc 3d, Sn 5s and Sn 5p. A shell may have gaps between its marks, so its centre is a mean and needn't be a level. Weight in a distant band can pull a mark far out, and the centre too.", "Densities of states are of both spins, and are converged to about 5%, except beside narrow peaks and in dips. Those at the Fermi level are averaged over about 0.1 eV, so beside a steep edge they take in its tail.", "The rest of the states lies in shells that aren't named, such as most elements' outer s, or in no orbital, as between the atoms. Most metals' empty p shells aren't projected on, so their neighbours' counts and shares take in part of that weight.", "The d shell of Sc is wide enough to take in part of the neighbours' states, so its weight in the filled states and at the Fermi level can be too high.", "These states are calculated without spin–orbit coupling, which would split Sn 5p."], "values": {"filled_shells": {"Sc 3d": {"electrons_per_atom": 1.7, "centre_eV": -1.78, "lower_mark_eV": -3.5, "upper_mark_eV": -0.6}, "Ru 4d": {"electrons_per_atom": 7.6, "centre_eV": -1.74, "lower_mark_eV": -3.7, "upper_mark_eV": -0.5}, "Sn 5s": {"electrons_per_atom": 1.2, "centre_eV": -8.25, "lower_mark_eV": -10.1, "upper_mark_eV": -4.1}, "Sn 5p": {"electrons_per_atom": 2.6, "centre_eV": -3.74, "lower_mark_eV": -6.8, "upper_mark_eV": -1.0}}, "states_at_the_fermi_level_per_eV_per_atom": 0.46, "mean_states_per_eV_per_atom_in_ranges_from_the_fermi_level": {"−1.5 to 0 eV": 1.39, "−0.3 to 0 eV": 0.74, "0 to 0.3 eV": 0.32, "0 to 1.5 eV": 0.24}, "shares_at_the_fermi_level_percent": {"Ru 4d": 66, "Sc 3d": 11, "Sn 5p": 9, "the rest": 14}, "states_at_the_fermi_level_per_eV_per_atom_of_its_element": {"Sc 3d": 0.21, "Ru 4d": 0.61, "Sn 5s": 0.008, "Sn 5p": 0.16}}, "structure": {"cell": {"a": 3.225, "c": 6.3}, "sites": [["Sc", "1a", 0, 0, 0], ["Ru", "2h", 0.5, 0.5, 0.2576], ["Sn", "1b", 0, 0, 0.5]], "relaxed_in": "r²SCAN", "starting_structure": "a calculated one from the Open Quantum Materials Database"}, "ground_state": {"method": "r²SCAN", "program": "our DFT code", "energy_above_hull_meV_per_atom": 90, "magnetic_order": "none"}, "notes_on_the_results": {"notes": ["Within 1.5 eV of the Fermi level the density of states, per eV and atom and averaged over about 0.1 eV, is highest (2.07) at −0.70 eV. It stays above half of that from −2.93 to −0.28 eV, which reaches beyond those 1.5 eV. Within 1.5 eV of the Fermi level it is lowest (0.100) at +1.00 eV.", "The remaining notes are on the crystal's structure and ground state.", "The crystal lies 90 meV per atom above another structure of this formula, one from the Materials Project in space group Fm-3m."]}, "run_times": {"this_property": ["Our DFT code, r²SCAN single point with density of states (4 atoms, 726 k-points, 4,400-point k-mesh for the density of states): 29 s on 4 vCPUs (Intel Xeon)."]}}